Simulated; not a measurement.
{"formula": "BiGaZrO5", "space_group": "C2/c", "property": "band gap", "method": {"name": "HSE06, without phonons or spin–orbit coupling, but for the values that name the coupling", "program": "dft", "known_error": "In our tests on 56 compounds of Tl, Pb or Bi, HSE06 without spin–orbit coupling missed the measured gap by 0.5 eV on average, and was usually too wide."}, "notes": ["HSE06's band edges were sought on its k-mesh, at points where the ground state's bands lie at or near their edges, and where its own levels pointed to a narrower gap. So a place that symmetry doesn't fix is usually taken from those bands, and is only rough.", "The change that spin–orbit coupling makes to the gap is from HSE06 made self-consistent with it.", "In our tests on 16 gaps under 4 eV, HSE06 with the coupling was 0.2 eV narrower than measured on average, and it can be 1 eV narrower in an ionic crystal.", "Coordinates of k are in the reciprocal axes of the conventional cell."], "structure": {"cell": {"a": 6.82, "b": 9.336, "c": 7.478, "beta": 112.98}, "sites": [["Bi", "4e", 0, 0.3283, 0.25], ["Ga", "4e", 0, 0.6777, 0.25], ["Zr", "4a", 0, 0, 0], ["O", "4e", 0, 0.0904, 0.25], ["O", "8f", 0.1177, 0.2073, 0.6164], ["O", "8f", 0.1832, 0.4445, 0.9289]], "relaxed_in": "r²SCAN", "starting_structure": "a calculated one from the Alexandria database"}, "values": {"band_gap_eV": 3.12, "gap_type": "indirect", "valence_top_at": "Γ", "conduction_bottom_at": "near k = (0.24, 0, −0.28)", "least_direct_gap_eV": 3.19, "least_direct_gap_at": "near k = (0.15, 0, −0.2)", "band_gap_with_spin_orbit_eV": 2.74, "least_direct_gap_with_spin_orbit_eV": 2.81}, "ground_state": {"method": "r²SCAN", "program": "dft", "energy_above_hull_meV_per_atom": 95, "band_gap_eV": 2.42, "band_gap_with_spin_orbit_eV": 2.07, "magnetic_order": "none"}, "notes_on_the_results": {"notes": ["At their nearest, the two edges' k-points lie 0.27 Å⁻¹ apart."]}, "run_times": {"this_property": ["HSE06 single point with band energies, 2 runs (16 atoms): 13 s (3×3×3 k-mesh, bands at 2 k-points) and 21 s (45 k-points, bands at 7 k-points) on 16 vCPUs (AMD EPYC).", "HSE06+SOC single point with band energies (16 atoms, 3×3×3 k-mesh, bands at 2 k-points): 1.9 min on 16 vCPUs (AMD EPYC).", "Together these used 40 vCPU-minutes."]}}